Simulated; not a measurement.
{"formula": "Ba2AsS3Br", "space_group": "Pnma", "property": "orbital make-up of the electronic states", "method": {"name": "r²SCAN+rVV10, with Löwdin's projections of the states", "program": "our DFT code", "known_error": "In our tests on 61 crystals, our DFT code and VASP agreed within 0.05 eV on a centre and 1 point on a share nine times in ten, but another choice of orbitals often changes a share by 10 to 60% of itself, and typically moves a centre by 0.1 eV, or by 0.3 for an early metal's d and 0.7 for a metal's p."}, "notes": ["Our DFT code projects the states on free atoms' orbitals, made orthogonal by Löwdin's method, and our own script averages over energy, so counts and shares are approximate.", "A shell's centre is the mean energy of the middle 80% of its filled states, over all its element's atoms, and its marks are the means around their 10% and 90% points. Its count includes its share of the bonds, so a formally empty shell has one too.", "Energies are from the valence-band top, and states are counted down to −17 eV. A shell may have gaps between its marks, so its centre is a mean and needn't be a level. Weight in a distant band can pull a mark far out, and the centre too.", "The shares of the highest filled and the lowest empty state are means over any states that are degenerate with them. Those within 0.3 eV can differ, since a flatter band nearby can outweigh that state.", "The rest of the states lies in shells that aren't named, such as most elements' outer s, or in no orbital, as between the atoms. Most metals' empty p shells aren't projected on, so their neighbours' counts and shares take in part of that weight.", "The empty d shell of Ba is projected on for the shares, and not for the counts.", "The d shell of Ba is wide enough to take in part of the neighbours' states, so its weight in the filled states can be too high.", "These states are calculated without spin–orbit coupling, which would split Ba 5p and Br 4p.", "The remaining notes are on the crystal's structure and ground state.", "The gap in r²SCAN+rVV10 is typically 20 to 30% too narrow, by our tests."], "structure": {"cell": {"a": 12.082, "b": 6.841, "c": 9.664}, "sites": [["Ba", "4c", 0.129, 0.25, 0.1544], ["Ba", "4c", 0.1608, 0.25, 0.6902], ["As", "4c", 0.4067, 0.25, 0.9725], ["S", "4c", 0.394, 0.25, 0.2037], ["S", "8d", 0.2094, 0.5046, 0.4221], ["Br", "4c", 0.4458, 0.25, 0.6059]], "relaxed_in": "r²SCAN+rVV10", "starting_structure": "a calculated one from the Open Quantum Materials Database"}, "values": {"filled_shells": {"Ba 5p": {"electrons_per_atom": 6.0, "centre_eV": -12.11, "lower_mark_eV": -12.7, "upper_mark_eV": -11.4}, "As 4s": {"electrons_per_atom": 1.7, "centre_eV": -10.45, "lower_mark_eV": -14.4, "upper_mark_eV": -3.6}, "As 4p": {"electrons_per_atom": 2.9, "centre_eV": null, "lower_mark_eV": null, "upper_mark_eV": -0.8}, "S 3p": {"electrons_per_atom": 4.9, "centre_eV": -1.76, "lower_mark_eV": -4.6, "upper_mark_eV": -0.4}, "Br 4p": {"electrons_per_atom": 5.8, "centre_eV": -2.45, "lower_mark_eV": -3.2, "upper_mark_eV": -1.7}}, "shares_within_0.3_eV_of_the_valence_band_top_percent": {"S 3p": 73, "As 4p": 12, "Ba 5d": 5, "As 4s": 4, "Br 4p": 2, "the rest": 4}, "shares_within_0.3_eV_of_the_conduction_band_bottom_percent": {"As 4p": 27, "Ba 5d": 25, "S 3p": 25, "As 4s": 7, "Br 4p": 1, "the rest": 15}, "shares_of_the_highest_filled_state_percent": {"S 3p": 96, "As 4p": 1, "the rest": 3}, "shares_of_the_lowest_empty_state_percent": {"As 4p": 25, "S 3p": 25, "Ba 5d": 19, "As 4s": 12, "the rest": 18}}, "ground_state": {"method": "r²SCAN+rVV10", "program": "our DFT code", "energy_above_hull_meV_per_atom": 0, "magnetic_order": "none"}, "notes_on_the_results": {"notes": ["Part of As 4p lies far down, among the s bands, which pull its lower mark down to −12.0 eV, and can pull its centre too, which comes out at −4.31 eV, so neither is given as a value.", "The highest energy at which Ba 5p holds most of the states is −11.81 eV, and the next band begins 0.05 eV above that."]}, "run_times": {"this_property": ["Our DFT code, r²SCAN+rVV10 single point with density of states, 2 runs (28 atoms, 36 k-points, 240-point k-mesh for the density of states): 2.0 to 2.2 min each on 16 vCPUs (Intel Xeon).", "Of these, the runs added for the analysis of the shells (methods run: r²SCAN+rVV10) used 33 vCPU-minutes.", "Of these, the runs added for the analysis of the band edges (methods run: r²SCAN+rVV10) used 36 vCPU-minutes.", "A calculation may also rest on runs that weren't added for it."]}}